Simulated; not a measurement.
{"material": "P6₃/mmc Ti₃Al(10-10) on I4/mmm TiAl₃(101)", "family": "joints between two conductors", "design": {"substrate": "TiAl3", "film": "Ti3Al", "fit": 1}, "method": "One abrupt interface between two stoichiometric slabs in vacuum, at 0 K, with the film strained to the substrate. Each crystal was relaxed beforehand in r²SCAN+rVV10 in VASP. The learned potential PET-MAD ranked its faces and endings, and with D3 chose the arrangement, and but for a ferromagnet set the film's thinning and inner displacements and each slab's far face, which DFT holds as they are. r²SCAN+rVV10 in our DFT code (PAW, 480 eV, dipole correction) relaxed up to 6 Å on each side of the interface, and the same atoms of each slab alone, for up to three pairs of endings. The values are those of the pair with the highest work of separation less what its two cuts cost in the potential.", "check_against_measurements": {"summary": "The works were compared with published values for 30 pairs. The 6 pairs of solid elements, whose values rest on estimated surface energies, were 0.27 J/m² off (root mean square), but the 24 of a metal on a carbide, nitride or boride, mostly measured as liquid drops and then raised by 28% (the median by which the solid metals' calculated surface energies exceed their liquids' measured surface tensions), were 1.3 J/m² too high on average, and their differences hardly beat predicting none (1.15 against 1.26 J/m²). The work functions of 41 faces, nearly all of elements, were 0.31 eV off, and 0.11 eV too low on average. Works between other compounds, and the distance, are unchecked. About a fifth of the library was added after this comparison: most of its magnets, ordered alloys and semimetals, every crystal of over 24 atoms, and those with Pr, Nd or a noble gas.", "properties": {"work of separation": {"bar": "missed, with an error in a change of 1.18 J/m², against a bar of 0.45 and 1.44 for predicting no change", "least_change_taken_as_resolved": "1.45 J/m²"}, "contact potential": {"bar": "missed, with an error in a change of 0.41 eV, against a bar of 0.30 and 0.82 for predicting no change", "least_change_taken_as_resolved": "0.45 eV"}}}, "known_limit": "Where a line on other endings gives only their values, their warnings weren't printed. Such an ending may have a field, charge in its bands, next to no gap or rearranged atoms, as about half of those in a test of junctions did.", "warnings": ["Nothing tests whether the two crystals would react, or whether this interface could be grown. Other faces, endings or oxygen contents can give very different values."], "substrate": {"formula": "TiAl3", "space_group": "I4/mmm", "lattice_lengths_A": [3.816, 3.816, 8.548], "face": "(101)", "cells_in_the_ending": 1, "outer_planes_before_relaxing": "Al, Ti at 0.9 Å, Al at 1.7 Å, Al at 2.6 Å", "bare_work_function_eV": 4.47}, "film": {"formula": "Ti3Al", "space_group": "P6_3/mmc", "lattice_lengths_A": [5.74, 5.74, 4.624], "face": "(10-10)", "cells_in_the_ending": 1, "outer_planes_before_relaxing": "Ti₂, TiAl at 0.8 Å, TiAl at 2.5 Å", "bare_work_function_eV": 3.57}, "fit": "2 cells of Ti₃Al(10-10) on 3 of TiAl₃(101), with [1-21-3] along [1-3-1], in 53.6 Å² and 96 atoms; the film is strained by +1.2% and −0.3% in the plane and +0.0% along its normal", "values": {"work_of_separation_J_per_m2": 3.89, "shortest_distance_across_A": 2.56, "contact_potential_eV": -0.9}, "standard_errors": {}, "definitions": {"work_of_separation_J_per_m2": "The energy to part the interface into two relaxed slabs, with the film still strained.", "shortest_distance_across_A": "The shortest distance between an atom of the substrate and one of the film.", "contact_potential_eV": "The film's work function less the substrate's, on the bare faces that join."}, "search": ["the learned potential PET-MAD, with D3's dispersion, relaxed 32 placings of 4 pairs of endings, and has a work of separation of 4.09 J/m² for this one", "TiAl₃ ends, before relaxing and in one cell of its face, in Al, Ti at 0.9 Å, Al at 1.7 Å, Al at 2.6 Å", "Ti₃Al ends, before relaxing and in one cell of its face, in Ti₂, TiAl at 0.8 Å, TiAl at 2.5 Å"], "other_endings": ["in the same DFT with Ti₃Al ending in TiAl, Ti₂ at 0.8 Å, Ti₂ at 2.5 Å, which ranks 0.16 J/m² behind: contact potential −0.25 eV and work of separation 3.65 J/m²", "in the same DFT with TiAl₃ ending in Al, Al at 0.9 Å, Ti at 1.7 Å, Al at 2.6 Å, which ranks 0.31 J/m² behind: contact potential −0.48 eV and work of separation 3.58 J/m²"], "bonding": "shortest distance across 2.56 Å (Al–Al, the film's atom first); contacts within 1.17 times their covalent radii and 0.7 Å of both atoms' shortest: Al–Al 3.7 per nm² at 2.56–2.70 Å, Ti–Al 26.1 per nm² at 2.60–3.23 Å, Ti–Ti 14.9 per nm² at 2.70–3.32 Å, Al–Ti 1.9 per nm² at 3.19 Å", "structure": {"cell_A": [[5.723, 4.681, 0.0], [-5.723, 4.681, 0.0], [0.0, 0.0, 40.96]], "symbols": "Al Al Ti Al Al Al Ti Al Al Al Ti Al Al Al Ti Al Al Al Ti Al Al Al Ti Al Al Al Ti Al Al Al Ti Al Al Al Ti Al Al Al Ti Al Al Al Ti Al Al Al Ti Al Ti Ti Al Ti Ti Al Ti Ti Ti Ti Al Ti Ti Al Ti Ti Ti Ti Al Ti Ti Al Ti Ti Ti Ti Al Ti Ti Al Ti Ti Ti Ti Al Ti Ti Al Ti Ti Ti Ti Al Ti Ti Al Ti Ti", "substrate_atoms": 48, "positions_from_the_learned_potential_A": [[-0.0, 8.22, 6.81], [1.9, 6.54, 7.56], [-0.0, 4.69, 8.39], [-0.0, 7.41, 9.32], [1.91, 5.46, 10.16], [-3.82, 3.52, 11.02], [-0.0, 6.25, 11.89], [-0.0, 8.98, 12.76], [1.91, 7.03, 13.63], [-0.0, 5.08, 14.48], [0.01, 7.81, 15.36], [1.91, 5.86, 16.21], [-3.8, 3.93, 17.06], [0.03, 6.6, 17.98], [-1.88, 4.71, 18.91], [1.91, 7.65, 19.57], [1.9, 3.54, 6.81], [-1.91, 6.54, 7.56], [-3.82, 4.69, 8.39], [1.91, 2.73, 9.32], [-1.91, 5.46, 10.16], [3.81, 3.52, 11.02], [1.91, 1.57, 11.89], [1.91, 4.3, 12.76], [-1.91, 7.03, 13.63], [-3.81, 5.08, 14.48], [1.91, 3.12, 15.35], [-1.9, 5.86, 16.23], [3.8, 3.86, 17.08], [1.92, 1.93, 17.99], [5.68, 4.7, 18.8], [-1.87, 7.52, 19.66], [-1.91, 3.54, 6.81], [-0.0, 1.86, 7.56], [3.81, 4.69, 8.39], [-1.91, 2.73, 9.32], [-0.0, 0.78, 10.16], [-0.0, 3.52, 11.02], [-1.91, 1.57, 11.89], [-1.91, 4.3, 12.76], [-0.0, 2.35, 13.63], [3.82, 5.08, 14.48], [-1.91, 3.13, 15.35], [-0.0, 1.18, 16.22], [0.01, 3.93, 17.06], [-1.93, 1.94, 17.94], [1.93, 4.67, 18.85], [-0.03, 2.89, 19.51], [-1.93, 3.55, 34.15], [1.08, 3.55, 34.15], [-0.42, 5.89, 33.5], [-3.29, 5.89, 33.36], [-0.43, 3.56, 31.86], [2.44, 3.55, 31.76], [-1.88, 5.89, 31.0], [1.03, 5.9, 30.99], [1.03, 3.56, 29.31], [-1.89, 3.55, 29.3], [-3.29, 5.89, 28.49], [-0.43, 5.89, 28.45], [2.43, 3.55, 26.88], [-0.43, 3.55, 26.83], [0.98, 5.89, 26.02], [-1.83, 5.9, 26.02], [-1.81, 3.56, 24.35], [1.02, 3.55, 24.39], [-0.32, 5.9, 23.61], [-3.38, 5.9, 23.51], [-0.34, 3.46, 22.02], [2.43, 3.62, 21.8], [-1.84, 5.72, 21.53], [0.52, 5.87, 20.85], [3.79, 3.55, 34.15], [1.08, 8.23, 34.15], [-0.42, 1.21, 33.5], [2.44, 5.89, 33.36], [-0.43, 8.24, 31.86], [-3.29, 3.55, 31.76], [3.85, 5.89, 31.0], [1.03, 1.22, 30.99], [1.03, 8.24, 29.31], [3.84, 3.55, 29.3], [2.44, 5.89, 28.49], [-0.43, 1.21, 28.45], [-3.29, 3.55, 26.88], [-0.43, 8.23, 26.83], [0.98, 1.21, 26.02], [3.89, 5.9, 26.02], [3.92, 3.54, 24.29], [0.99, 8.23, 24.38], [-0.44, 1.19, 23.5], [2.48, 5.85, 23.4], [-0.35, 8.35, 21.84], [-3.25, 3.47, 22.01], [3.88, 5.93, 20.73], [-4.31, 5.82, 20.8]], "relaxed_positions_A": [[-0.0, 8.22, 6.81], [1.9, 6.54, 7.56], [-0.0, 4.69, 8.39], [-0.0, 7.41, 9.32], [1.91, 5.46, 10.16], [-3.82, 3.52, 11.02], [0.0, 6.25, 11.89], [0.0, 8.98, 12.76], [1.91, 7.03, 13.63], [-0.0, 5.09, 14.5], [-0.0, 7.82, 15.38], [1.92, 5.87, 16.25], [-3.83, 3.98, 17.12], [0.05, 6.63, 18.01], [-1.88, 4.73, 18.93], [1.91, 7.69, 19.66], [1.9, 3.54, 6.81], [-1.91, 6.54, 7.56], [-3.82, 4.69, 8.39], [1.91, 2.73, 9.32], [-1.91, 5.46, 10.16], [3.81, 3.52, 11.02], [1.91, 1.57, 11.89], [1.91, 4.3, 12.76], [-1.91, 7.03, 13.63], [-3.81, 5.09, 14.5], [1.92, 3.14, 15.37], [-1.91, 5.87, 16.28], [3.81, 3.9, 17.13], [1.9, 1.96, 18.03], [5.65, 4.73, 18.89], [-1.87, 7.49, 19.7], [-1.91, 3.54, 6.81], [-0.0, 1.86, 7.56], [3.81, 4.69, 8.39], [-1.91, 2.73, 9.32], [-0.0, 0.78, 10.16], [-0.0, 3.52, 11.02], [-1.91, 1.57, 11.89], [-1.91, 4.3, 12.76], [0.0, 2.35, 13.63], [3.82, 5.09, 14.49], [-1.91, 3.15, 15.38], [-0.01, 1.2, 16.25], [0.02, 3.96, 17.11], [-1.93, 2.0, 18.0], [1.96, 4.71, 18.92], [-0.02, 2.95, 19.59], [-1.94, 3.5, 34.23], [1.08, 3.49, 34.24], [-0.43, 5.84, 33.59], [-3.29, 5.83, 33.45], [-0.43, 3.5, 31.95], [2.43, 3.5, 31.85], [-1.88, 5.84, 31.09], [1.02, 5.84, 31.08], [1.02, 3.5, 29.39], [-1.89, 3.49, 29.39], [-3.29, 5.84, 28.58], [-0.43, 5.84, 28.54], [2.43, 3.5, 26.96], [-0.43, 3.49, 26.92], [0.97, 5.83, 26.11], [-1.83, 5.84, 26.11], [-1.81, 3.5, 24.43], [0.99, 3.51, 24.49], [-0.33, 5.86, 23.67], [-3.39, 5.88, 23.59], [-0.33, 3.42, 22.13], [2.44, 3.59, 21.87], [-1.85, 5.67, 21.57], [0.47, 5.85, 20.85], [3.79, 3.5, 34.23], [1.08, 8.17, 34.24], [-0.43, 1.15, 33.59], [2.43, 5.83, 33.45], [-0.43, 8.18, 31.95], [-3.29, 3.5, 31.85], [3.84, 5.84, 31.09], [1.02, 1.16, 31.08], [1.02, 8.18, 29.39], [3.84, 3.49, 29.39], [2.43, 5.84, 28.58], [-0.43, 1.15, 28.54], [-3.29, 3.5, 26.96], [-0.43, 8.17, 26.92], [0.97, 1.15, 26.11], [3.89, 5.84, 26.11], [3.92, 3.49, 24.4], [0.98, 8.19, 24.47], [-0.43, 1.14, 23.58], [2.47, 5.81, 23.5], [-0.38, 8.29, 21.91], [-3.29, 3.44, 22.13], [3.88, 5.97, 20.82], [-4.34, 5.8, 20.89]], "largest_force_eV_per_A": 0.023}, "run_times": ["structure search with the learned potential PET-MAD and D3 (96 atoms): 196 s on 16 vCPUs (Intel Xeon).", "r²SCAN+rVV10 relaxation of a slab in our DFT code, 7 runs (48 to 96 atoms): 26 to 128 s each on 16 vCPUs (AMD EPYC).", "r²SCAN+rVV10 single point of a slab in our DFT code, 7 runs (48 to 96 atoms): 22 to 292 s each on 16 vCPUs (AMD EPYC, Intel Xeon)."]}